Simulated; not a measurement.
{"property": "hyperfine couplings of a paramagnetic defect, as ESR and ENDOR would see them", "host": "β-Si₃N₄", "formula": "Si3N4", "defect": "vanadium (V, which isn't a vacancy) on a site of Si", "symbol": "V_Si", "charge": -1, "spin_S": "1", "method": "Every coupling is calculated by DFT, and not measured, in the plane-wave PAW program VASP 6.6.1 (a patched build), with the tensors as in Szász, Hornos, Marsman and Gali (Phys. Rev. B 88, 075202). Each is under its method's name: the screened hybrid HSE06; DD-PBE0, an unscreened hybrid with a share of 1/ε∞ = 0.248 of exact exchange (with ε∞ from r²SCAN in our DFT code); the meta-GGA r²SCAN; or the GGA PBEsol. With less exact exchange a trapped carrier tends to spread further. The cell has 168 sites, on r²SCAN's lattice from our DFT code, with the Γ point alone, a cutoff of 400 eV and the PAW files N, Si_GW and V_pv. The starting structure and the spin came from an earlier search over sites, shapes and spins, in r²SCAN and HSE06 in our DFT code. HSE06 relaxed it at that spin, aiming at forces under 0.05 eV/Å. Each method was then made self-consistent at that one structure and spin, from HSE06's orbitals. The contact term includes VASP's perturbative term for the core's polarisation at N and V, which VASP finds with a GGA's potential in every method. It leaves out the frozen core's polarisation at Si. No zero-field splitting is given, since this method can't give one for spins on heavier atoms or on separate anions. The calculation is scalar-relativistic, with no spin–orbit coupling, and so has no g shift and no orbital term. It has no vibrations either. Nuclear spins, moments and abundances are from EasySpin's table, after Stone (IAEA INDC(NDS)-0658 and 0650). For V the quadrupole moment is from Stone's later table (INDC(NDS)-0833).", "lab_check": "For transition-metal guests' own nuclei, the method missed its check against 28 measured couplings: HSE06's median error in a coupling's size was 39%, with 8 within 30%. DD-PBE0's was 39%, r²SCAN's 51% and PBEsol's 48%. Even the 16 d³ and d⁵ ions of V to Fe, which have little orbital moment, were all too small in size in HSE06, by 30 to 57%. The 5 d⁷ and d⁸ ions of Co, Ni and Cu, whose orbital term is left out, were all too large, by 15 to 216%. For nuclei other than transition-metal guests' own, the method passed its check against 73 measured couplings of 45 centres: HSE06's median error in a coupling's size was 7%, with 65 within 30%. DD-PBE0's was 7%, r²SCAN's 10% and PBEsol's 19%. HSE06's median error in 16 measured quadrupole couplings' sizes was 8%, and 58 of 71 centres had the point group of their source's model. Signs weren't checked, and many of the measured values were read from abstracts or from others' tables. Another 8 measured centres have no finished calculation.", "known_error": "In tests in HSE06 on a few centres, the largest coupling of the atom with the most spin changed by up to 7% in a cell twice as large (5 centres, in SiC, AlN, Si₃N₄ and HfO₂), by up to 3% with a higher cutoff and finer grids (9 centres), and by under 1% when relaxed further (10). In the first two of those tests, weaker couplings changed by up to 11% and 6%. All of those were at the Γ point. For five more centres in smaller cells of InGaZnO₄, In₂O₃ and ZnO, three of them at a mean-value point, the higher cutoff and finer grids changed none by over 4%. In narrower gaps the spin reaches further, and the errors are larger: for Se⁺ in Si, in PBEsol, 512 sites on a mesh changed the nearest Si's coupling by about 20%, and a weaker one by over a factor of two. Each PAW file was tested on a few small radicals or free ions, against all-electron X2C in PySCF in the same functional, with the coupling's operator by our own code. Each isotope below has VASP's error in a for the worst test with s-like spin, and for the worst with pure p or d spin, whose a comes from polarisation alone, where there was such a test. Those errors are percentages of the all-electron HSE06 value, and a positive one lies on the side away from zero. With p or d spin, much of r²SCAN's and PBEsol's difference from HSE06 in a is this error in the core's treatment, so b and the atoms' spins compare the functionals more fairly. The field gradients weren't tested in that way. Quadrupole couplings of B, Zn, Ga, Ge and In may be somewhat off. Searching 47 defects again, with three times the random moves, found a state that was over 0.1 eV lower at 5 of their 154 stable charges (3%), all in oxides.", "definitions": "Couplings are for H = S·A·I, with the state's whole spin S, and include the sign of the isotope's magnetic moment. The isotropic part a is the contact term. The axial part b is half of the dipolar principal value of largest size, so an axial tensor has a + 2b along its axis and a − b across it. At g = 2, 28.0 MHz splits a line by 1 mT. Vzz is the electric field gradient's principal value of largest size, and η is |Vxx − Vyy|/|Vzz|. In the methods other than HSE06, b and Vzz are from the principal values whose axes lie nearest to HSE06's. An atom's spin is the net spin, in electrons, of all the space that is nearer to it than to any other atom, so a vacancy's is shared among its neighbours. The parts by angular momentum are those within its PAW sphere, which misses much of a diffuse orbital and can take in some of a neighbour's. Places are in Å from the defect's middle. They and the axes are in the Cartesian frame of the primitive cell below. A small v is a vacancy.", "notes": ["Spin lies in the d shell of V. Except in high-spin d⁵ and octahedral d³, the missing orbital term can change its couplings by up to a factor of three, or even their sign."], "structure_in_HSE06": {"in_words": "One V lies on a 4-fold site of Si, with 4 N at 1.88 to 1.94 Å.", "atoms_as_element_x_y_z_spin": ["V 0.00 0.00 0.00 1.81", "N 1.43 -1.22 0.00 0.01", "N -0.14 1.00 1.64 0.03", "N -0.14 1.00 -1.64 0.03", "N -1.58 -1.12 0.00 0.03"]}, "spin_on_all_atoms_by_element": {"HSE06": {"N": 0.13, "Si": 0.06, "V": 1.81}, "DD-PBE0": {"N": 0.13, "Si": 0.06, "V": 1.81}, "r²SCAN": {"N": 0.15, "Si": 0.07, "V": 1.78}, "PBEsol": {"N": 0.19, "Si": 0.1, "V": 1.71}}, "isotopes": {"⁵¹V": {"I": "7/2", "γ/2π_MHz/T": 11.213, "Q_barn": -0.052, "natural_abundance_percent": 99.75, "tests_on_radicals": {"with pure d spin": {"all_electron_a_in_HSE06_MHz": -278, "VASP's_error_percent": {"HSE06": 1, "PBEsol": 5}}}}, "²⁹Si": {"I": "1/2", "γ/2π_MHz/T": -8.465, "natural_abundance_percent": 4.6832, "tests_on_radicals": {"with s-like spin": {"all_electron_a_in_HSE06_MHz": -416, "VASP's_error_percent": {"HSE06": 1, "r²SCAN": -5, "PBEsol": 2}}, "with pure p spin": {"all_electron_a_in_HSE06_MHz": -145, "VASP's_error_percent": {"HSE06": 3, "r²SCAN": -15, "PBEsol": 8}}, "VASP's_error_in_b_in_HSE06_percent": -1}}, "¹⁴N": {"I": "1", "γ/2π_MHz/T": 3.078, "Q_barn": 0.02044, "natural_abundance_percent": 99.632, "tests_on_radicals": {"with s-like spin": {"all_electron_a_in_HSE06_MHz": 127, "VASP's_error_percent": {"HSE06": 2, "r²SCAN": 13, "PBEsol": 5}}, "with pure p spin": {"all_electron_a_in_HSE06_MHz": 26.2, "VASP's_error_percent": {"HSE06": 6, "r²SCAN": 67, "PBEsol": 22}}, "VASP's_error_in_b_in_HSE06_percent": 3}}}, "about_the_shells": "No symmetry was imposed on the runs. The approximate point group has those of the crystal's operations that keep the nearby atoms within 0.07 Å (0.2 Å in a flexible network, if its bonds match), and the main spins and their couplings within 15%, in HSE06 or on a mesh if one was run. Spins and tensors are averaged over it, since the supercell and its k-point often have less symmetry than the defect. Where they split like nuclei by more than that, the group found is too low. A shell is the nuclei of one element that lie about as far from the defect's middle and whose principal values match within about 5% of the largest, by symmetry or by chance. Its values are their mean, and its place, neighbours and axis are those of one of them. Only the defect's own atoms, those with the most spin and the most strongly coupled are given, and none that lies nearly as close to the defect's image in the next cell. The values are for one frozen structure, whose spin can be gathered on fewer atoms than ESR finds. A real centre that hops or tunnels between like distortions shows their average, and one on another of the host's sites may differ.", "approximate_point_group": "Cs", "shells": [{"nucleus": "⁵¹V", "count": 1, "role": "the defect's own and the one with the most spin in HSE06", "place_Å": "0.00 0.00 0.00", "neighbours": "4 N at 1.88 to 1.94 Å", "spin_on_each_atom": {"HSE06": 1.812, "DD-PBE0": 1.81, "r²SCAN": 1.778, "PBEsol": 1.709}, "spin_in_its_sphere_in_HSE06": {"s": 0.013, "p": 0.012, "d": 1.774}, "isotropic_a_MHz": {"HSE06": -95.5, "DD-PBE0": -96.9, "PBEsol": -84.0}, "core's_part_of_a_in_HSE06_MHz": -224, "axial_b_MHz": {"HSE06": -17.6, "DD-PBE0": -17.6, "r²SCAN": -16.8, "PBEsol": -20.7}, "principal_values_in_HSE06_MHz": [-131, -95.2, -60.7], "quadrupole_coupling_eQVzz/h_MHz": {"HSE06": 2.33, "DD-PBE0": 2.34, "r²SCAN": 2.43, "PBEsol": 2.88}, "η_in_HSE06": 0.12}, {"nucleus": "²⁹Si", "count": 1, "place_Å": "2.92 -0.44 0.00", "from_the_nearest_atom_with_the_most_spin_Å": 2.95, "neighbours": "4 N at 1.68 to 1.75 Å", "spin_on_each_atom": {"HSE06": 0.004, "DD-PBE0": 0.004, "r²SCAN": 0.005, "PBEsol": 0.006}, "spin_in_its_sphere_in_HSE06": {"s": 0.003, "p": 0.002, "d": 0.001}, "isotropic_a_MHz": {"HSE06": -12.2, "DD-PBE0": -12.2, "r²SCAN": -14.2, "PBEsol": -15.3}, "axial_b_MHz": {"HSE06": -0.79, "DD-PBE0": -0.79, "r²SCAN": -0.76, "PBEsol": -0.66}, "principal_values_in_HSE06_MHz": [-13.8, -11.7, -11.2], "axis_of_b_in_HSE06": "0.96 0.27 0.00"}, {"nucleus": "²⁹Si", "count": 2, "place_Å": "-2.32 -1.58 -1.45", "from_the_nearest_atom_with_the_most_spin_Å": 3.16, "neighbours": "4 N at 1.69 to 1.75 Å", "spin_on_each_atom": {"HSE06": 0.006, "DD-PBE0": 0.006, "r²SCAN": 0.007, "PBEsol": 0.009}, "spin_in_its_sphere_in_HSE06": {"s": 0.002, "p": 0.003, "d": 0.001}, "isotropic_a_MHz": {"HSE06": -11.4, "DD-PBE0": -11.5, "r²SCAN": -14.1, "PBEsol": -18.1}, "axial_b_MHz": {"HSE06": -0.87, "DD-PBE0": -0.88, "r²SCAN": -0.88, "PBEsol": -0.91}, "principal_values_in_HSE06_MHz": [-13.2, -10.7, -10.5], "axis_of_b_in_HSE06": "0.68 0.34 0.65"}, {"nucleus": "²⁹Si", "count": 2, "place_Å": "-0.13 -0.03 -2.95", "from_the_nearest_atom_with_the_most_spin_Å": 2.96, "neighbours": "4 N at 1.67 to 1.75 Å", "spin_on_each_atom": {"HSE06": 0.008, "DD-PBE0": 0.008, "r²SCAN": 0.01, "PBEsol": 0.013}, "spin_in_its_sphere_in_HSE06": {"s": 0.002, "p": 0.004, "d": 0.001}, "isotropic_a_MHz": {"HSE06": -10.2, "DD-PBE0": -10.2, "r²SCAN": -13.0, "PBEsol": -15.7}, "axial_b_MHz": {"HSE06": -0.79, "DD-PBE0": -0.79, "r²SCAN": -0.81, "PBEsol": -0.81}, "principal_values_in_HSE06_MHz": [-11.7, -9.62, -9.12], "axis_of_b_in_HSE06": "-0.07 0.40 0.91"}, {"nucleus": "²⁹Si", "count": 2, "place_Å": "-0.32 2.66 1.49", "from_the_nearest_atom_with_the_most_spin_Å": 3.07, "neighbours": "4 N at 1.67 to 1.75 Å", "spin_on_each_atom": {"HSE06": 0.008, "DD-PBE0": 0.008, "r²SCAN": 0.01, "PBEsol": 0.014}, "spin_in_its_sphere_in_HSE06": {"s": 0.002, "p": 0.002, "d": 0.002}, "isotropic_a_MHz": {"HSE06": -8.71, "DD-PBE0": -8.74, "r²SCAN": -10.6, "PBEsol": -12.8}, "axial_b_MHz": {"HSE06": -0.56, "DD-PBE0": -0.56, "r²SCAN": -0.51, "PBEsol": -0.42}, "principal_values_in_HSE06_MHz": [-9.83, -8.24, -8.06], "axis_of_b_in_HSE06": "-0.07 0.98 0.19"}, {"nucleus": "²⁹Si", "count": 1, "place_Å": "1.10 -2.87 0.00", "from_the_nearest_atom_with_the_most_spin_Å": 3.07, "neighbours": "4 N at 1.68 to 1.74 Å", "spin_on_each_atom": {"HSE06": 0.006, "DD-PBE0": 0.006, "r²SCAN": 0.007, "PBEsol": 0.008}, "spin_in_its_sphere_in_HSE06": {"s": 0.002, "p": 0.003, "d": 0.001}, "isotropic_a_MHz": {"HSE06": -7.46, "DD-PBE0": -7.48, "r²SCAN": -8.71, "PBEsol": -8.91}, "axial_b_MHz": {"HSE06": -0.78, "DD-PBE0": -0.78, "r²SCAN": -0.76, "PBEsol": -0.74}, "principal_values_in_HSE06_MHz": [-9.02, -6.8, -6.55], "axis_of_b_in_HSE06": "-0.13 0.99 0.00"}, {"nucleus": "¹⁴N", "count": 1, "place_Å": "-1.58 -1.12 0.00", "from_the_nearest_atom_with_the_most_spin_Å": 1.94, "neighbours": "2 Si at 1.69 Å and 1 V at 1.94 Å", "spin_on_each_atom": {"HSE06": 0.028, "DD-PBE0": 0.028, "r²SCAN": 0.03, "PBEsol": 0.035}, "spin_in_its_sphere_in_HSE06": {"s": -0.003, "p": -0.002}, "isotropic_a_MHz": {"HSE06": -4.62, "DD-PBE0": -4.57, "r²SCAN": -3.31, "PBEsol": -4.79}, "core's_part_of_a_in_HSE06_MHz": -0.07, "axial_b_MHz": {"HSE06": 0.1, "DD-PBE0": 0.1, "r²SCAN": 0.08, "PBEsol": 0.08}, "principal_values_in_HSE06_MHz": [-4.73, -4.72, -4.42], "axis_of_b_in_HSE06": "-0.62 0.78 0.00", "quadrupole_coupling_eQVzz/h_MHz": {"HSE06": -1.41, "DD-PBE0": -1.41, "r²SCAN": -1.33, "PBEsol": -1.21}, "η_in_HSE06": 0.95}, {"nucleus": "¹⁴N", "count": 1, "place_Å": "1.43 -1.22 0.00", "from_the_nearest_atom_with_the_most_spin_Å": 1.88, "neighbours": "2 Si at 1.68 Å and 1 V at 1.88 Å", "spin_on_each_atom": {"HSE06": 0.008, "DD-PBE0": 0.009, "r²SCAN": 0.009, "PBEsol": 0.01}, "spin_in_its_sphere_in_HSE06": {"s": -0.003, "p": -0.014}, "isotropic_a_MHz": {"HSE06": -4.19, "DD-PBE0": -4.15, "r²SCAN": -3.67, "PBEsol": -3.91}, "core's_part_of_a_in_HSE06_MHz": 0.4, "axial_b_MHz": {"HSE06": 0.25, "DD-PBE0": 0.24, "r²SCAN": 0.28, "PBEsol": 0.34}, "principal_values_in_HSE06_MHz": [-4.59, -4.29, -3.7], "axis_of_b_in_HSE06": "0.89 0.47 0.00", "quadrupole_coupling_eQVzz/h_MHz": {"HSE06": 1.29, "DD-PBE0": 1.3, "r²SCAN": 1.22, "PBEsol": 1.06}, "η_in_HSE06": 0.49}], "agreement_between_methods": {"about": "Each is against HSE06. The overlap is 1 − Σ|s − s′|/Σ(|s| + |s′|) over all atoms, and is 1 where their spins are the same. The counts and the mean are over the shells above that have a principal value of 5 MHz or more in HSE06, and the mean is of the changes' sizes, in the principal value whose axis lies nearest to that of HSE06's largest. DD-PBE0 has nearly HSE06's share of exact exchange in this host, so their agreement is little test.", "DD-PBE0": {"overlap_of_the_atoms'_spins": 1.0, "shells_with_the_same_sign_of_a": "6 of 6", "same_strongest_shell": true, "mean_change_in_the_largest_principal_value_percent": 0}, "r²SCAN": {"overlap_of_the_atoms'_spins": 0.98, "shells_with_the_same_sign_of_a": "6 of 6", "same_strongest_shell": true, "mean_change_in_the_largest_principal_value_percent": 20}, "PBEsol": {"overlap_of_the_atoms'_spins": 0.95, "shells_with_the_same_sign_of_a": "6 of 6", "same_strongest_shell": true, "mean_change_in_the_largest_principal_value_percent": 30}}, "host_crystal": {"space_group": "P6_3/m", "primitive_cell_Å": ["0.0000 0.0000 -2.9061", "3.8027 -6.5865 0.0000", "-7.6055 0.0000 0.0000"], "supercell_matrix": [[0, 2, 1], [0, 1, -1], [-4, -1, 0]], "nearest_image_Å": 13.2}, "run_times": ["a rough start in PBEsol or PBEsol+U, an HSE06 relaxation, and the couplings in HSE06 and then in the three other methods, in VASP (168 atoms): 3,071 s on 16 vCPUs (AMD EPYC)."]}